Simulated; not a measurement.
{"formula": "C16H14CaN2O4", "space_group": "C2/c", "property": "refractive index and optical absorption", "method": {"name": "r²SCAN+rVV10 by independent particles, moved to HSE06's gap, without excitons, local fields, phonons or spin–orbit coupling", "program": "dft", "known_error": "In our tests on 54 crystals with direct gaps over 1.2 eV, it missed the refractive index measured below the gap by 3% on average, while Abbe numbers were about a quarter too high, and absorption near the edge was often only half the measured."}, "notes": ["Local fields would lower the index and the absorption most for light polarised perpendicular to its chains.", "The onsets share the error of HSE06's gap. In our tests on 150 semiconductors to which it gave 1 to 4 eV, HSE06 missed the measured gap by 0.3 eV on average, and was up to about 1 eV too narrow in ionic ones.", "The remaining notes are on the crystal's structure and ground state.", "The gap in r²SCAN+rVV10 is typically 20 to 30% too narrow, by our tests."], "structure": {"cell": {"a": 10.418, "b": 20.745, "c": 6.738, "beta": 104.48}, "sites": [["Ca", "4e", 0, 0.0517, 0.25], ["C", "8f", 0.0328, 0.2101, 0.3576], ["C", "8f", 0.0353, 0.3286, 0.3497], ["C", "8f", 0.07, 0.2695, 0.4586], ["C", "8f", 0.121, 0.1529, 0.6515], ["C", "8f", 0.1412, 0.2677, 0.6658], ["C", "8f", 0.1488, 0.4587, 0.9953], ["C", "8f", 0.1674, 0.209, 0.7621], ["C", "8f", 0.2286, 0.0509, 0.0821], ["O", "8f", 0.1236, 0.0208, 0.9905], ["O", "8f", 0.2316, 0.0869, 0.2319], ["N", "8f", 0.0569, 0.1529, 0.4557], ["H", "8f", 0.0667, 0.3731, 0.432], ["H", "8f", 0.0647, 0.4326, 0.9016], ["H", "8f", 0.1269, 0.4899, 0.4968], ["H", "8f", 0.1353, 0.106, 0.7254], ["H", "8f", 0.1744, 0.313, 0.7427], ["H", "8f", 0.1671, 0.4423, 0.1541], ["H", "8f", 0.2212, 0.2046, 0.9212]], "relaxed_in": "r²SCAN+rVV10", "starting_structure": "a measured one from the Crystallography Open Database"}, "values": {"refractive_index_at_long_wavelengths": 1.82, "electronic_permittivity": 3.31, "refractive_index_at_589_nm": 1.89, "refractive_index_at_589_nm_by_polarisation": {"at 16° from a": 1.58, "along b": 1.91, "at 30° from c": 2.15}, "birefringence_at_long_wavelengths": 0.459, "birefringence_at_589_nm": 0.564, "abbe_number": 14, "onset_of_direct_absorption_at_1_per_μm_eV": 3.62, "onset_above_band_gap_eV": 0.0, "onset_of_direct_absorption_at_10_per_μm_eV": 3.65, "direct_absorption_at_589_nm_per_μm": 0, "efficiency_of_an_ideal_solar_cell_0.5_μm_thick_by_direct_absorption_percent": 0.8}, "ground_state": {"method": "r²SCAN+rVV10", "program": "dft", "energy_above_hull_meV_per_atom": 146, "magnetic_order": "none"}, "notes_on_the_results": {"notes": ["Every transition is moved up by 0.67 eV, which makes the least direct gap 3.62 eV, as in HSE06. That is also its band gap.", "The transition across r²SCAN+rVV10's least direct gap, at Γ, is allowed: its Kane energy 2|p|²/m is 1.89 eV, as a mean over polarisations.", "Some polarisation reaches 1 per μm at 3.62 eV, and at 4.00 eV all of them do, a spread of 0.38 eV. The first polarisation lies at 32° from c and the last at 18° from a, 89° apart.", "Up to 11 eV, the mean ε₂, smoothed by 0.1 eV, has 5 peaks, of which the lowest in energy and the most prominent are 4.7 at 4.6 eV, 2.0 at 5.5 eV, 2.2 at 7.2 eV and 2.1 at 9.5 eV."]}, "run_times": {"this_property": ["HSE06 single point with band energies (74 atoms, 20 k-points, bands at 3 k-points): 36 s on 32 vCPUs (AMD EPYC).", "r²SCAN+rVV10 single point with independent-particle optics (74 atoms, 24 k-points, 306 bands, k·p interpolation between the k-points): 57 s on 16 vCPUs (AMD EPYC).", "r²SCAN+rVV10 single point with independent-particle optics (74 atoms, 24 k-points, 1 k-point for the optics, 112 empty bands): 42 s on 16 vCPUs (AMD EPYC).", "Together these used 46 vCPU-minutes."]}}